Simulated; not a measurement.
{"film": "amorphous In–Ga–Zn oxide (In:Ga:Zn = 5:1:6)", "defect": "one added H", "method": "Plane-wave PAW DFT in VASP 6.6.1, with the potentials In_d, Ga_d_GW, Zn, O and H, at 450 eV, in a periodic amorphous cell of about 72 metal atoms, made self-consistent at the one k-point (¼, ¼, ¼). Each run begins with a rough one in PBEsol, which in a charged cell gives a BRMIX warning, as it starts from neutral atoms. Every run is a single point at a structure that r²SCAN relaxed in our DFT code, in a cell that a learned potential had quenched. A defect's structure is a minimum from a search about one site. It needn't be the lowest there, nor its charge the stable one. The cell has one defect for about 100 O, and a uniform background cancels any charge. Its O are matched to the perfect film's by the least movement, which also names any vacant site, and a distance from the defect is from the nearest of that site and its H. r²SCAN and LAK are meta-GGAs, and HSE06 is a screened hybrid. A quadrupole coupling, as NMR sees it, is C_Q = eQV_zz/h, where V_zz is the largest principal value in size of the electric field gradient at the nucleus, with the atoms at rest and no spin. η is that tensor's asymmetry, from 0 to 1, and near 1 the sign of C_Q means little. Q is 2.85783 for ²H, −25.58 for ¹⁷O, 772 for ¹¹⁵In, 107 for ⁷¹Ga and 122 for ⁶⁷Zn, in mb (Pyykkö, Mol. Phys. 116, 1328, 2018), the last good to 8%. The cores are frozen, so their polarisation is left out. The atoms described are any H, any hydroxyl's O, the nearest metal to any H on metal and, where electrons are trapped, the nearby metal or pair of metals whose spheres gain most s electrons in r²SCAN. Beside an H, those must also match the metals that hold the electrons in our DFT code. If that leaves no O or no metal, the most changed one is added, which is that within 4 Å whose 1s level the defect moves most, up or down. In, Ga and Zn count as bonded to O within 2.65, 2.35 and 2.5 Å, and to H within 2.45, 2.2 and 2.25, and H to O within 1.3.", "film's_making": "The film is modelled by 7 cubic, periodic and stoichiometric cells of 162 atoms, with no surface and no hydrogen of their own. A learned potential cooled each from a melt, at 10 K/ps from 1,900 to 700 K, at no pressure. 1 more of this film's cells was dropped for beginning to crystallise. r²SCAN relaxed the cells to zero pressure, though a cube keeps a shear stress of about 1 GPa, and aged them: it put a vacancy (neutral, and +2) or a proton at each O, or a hydride beside each metal atom, relaxed, undid that and relaxed again, and kept any form that was over 0.04 eV lower with no O–O or metal–metal bond. A wider search can still find lower ones. A sputtered or ALD film isn't made so, and its structure may differ.", "known_errors": "Against PySCF's r²SCAN with all electrons in 11 small molecules, the gradients at In, Ga and Zn were on average 10 to 12% too small with the usual potentials, and 2 to 4% with semicore ones, which free the next s and p shells. With either they were about 4% too small at O, and 3% too large at H. In four cells of amorphous InGaZnO₄, semicore potentials raised In's by 10%, Ga's by 9% and Zn's by 4%. No value here is corrected for that. In five defects' cells with the usual potentials, a cutoff of 600 eV or four k-points moved an element's in r²SCAN by under 1% on average. No larger cell was tried, and no second code has repeated a film.", "lab_check": "Against seven measured couplings of Zn, Ga and O in crystalline oxides and hydroxides, r²SCAN's median miss was 20%, which misses our bar of 15%, LAK's 20% and HSE06's 18%. r²SCAN's were 20 to 26% too small at three Ga, 43% at the one Zn, and up to 17% too large at three O. With semicore potentials, which we tried afterwards, its median miss was 18%. We found none at In or H, or in a film.", "series": "Quadrupole couplings: added H atoms in amorphous In–Ga–Zn oxide (In:Ga:Zn = 5:1:6)", "cell": {"name": "cell 7, site 101", "atoms_with_no_defect": "In30 Ga6 Zn36 O90", "side_Å": 12.73, "film's_density_g/cm³": 6.14}, "charge": "+1", "hydrogen_is": "a hydroxyl", "atoms_within_4_Å_of_the_defect_or_described_below,_by_their_numbers_in_this_cell,_xyz_in_Å": "H 162: 0.00 0.00 0.00; O 142: 0.31 -0.21 0.92; O 101: -0.47 0.43 -1.55; Zn 71: 0.13 -2.18 -1.03; In 16: 1.00 1.93 1.33; In 27: -2.35 -0.18 -0.99; In 12: 2.49 -0.68 0.86; O 154: 2.03 -1.53 -1.07; O 76: -2.64 0.25 0.99; O 92: 2.57 1.18 -0.22; In 8: -1.24 -0.32 2.67; O 150: -1.84 -2.19 -0.85; Zn 45: 0.25 2.32 -2.00; Zn 49: 2.38 0.28 -2.00; O 104: 0.44 3.16 -0.24; O 77: -0.75 1.80 2.57; O 102: -1.40 -2.36 2.21; O 125: 2.28 0.59 2.64; In 19: -0.32 -0.07 -3.62; O 91: -0.21 -2.11 -2.97; O 153: 1.33 1.27 -3.35; O 124: 0.57 -3.83 -0.05; O 98: 2.19 -2.28 2.25; In 20: 0.43 -3.40 2.00", "about_this_form": ["This form is a minimum in r²SCAN, but not in HSE06. Relaxing it in HSE06 in our DFT code led to another structure, with a move of 0.6 Å. All values here, HSE06's included, are at r²SCAN's structure."], "nuclei": [{"nucleus": "²H of atom 162", "is": "a hydroxyl's H", "neighbours_(and_how_many_O_each_metal_has)": "nearest O at 0.996 and 1.68 Å; its O has In at 2.24 Å (6 O), In at 2.28 Å (6 O), In at 2.34 Å (6 O)", "C_Q_MHz": {"r²SCAN": 0.201, "LAK": 0.198, "HSE06": 0.202}, "η": {"r²SCAN": 0.01, "LAK": 0.02, "HSE06": 0.01}}, {"nucleus": "¹⁷O of atom 142", "is": "a hydroxyl's O", "neighbours_(and_how_many_O_each_metal_has)": "In at 2.24 Å (6 O), In at 2.28 Å (6 O), In at 2.34 Å (6 O); H at 0.996 Å", "from_the_defect_Å": 1.0, "in_the_perfect_film": "Zn at 2.19 Å (6 O), In at 2.19 Å (6 O), In at 2.22 Å (6 O), In at 2.27 Å (6 O)", "moved_from_there_Å": 0.25, "in_the_perfect_film_in_r²SCAN": {"C_Q_MHz": 2.96, "η": 0.33}, "C_Q_MHz": {"r²SCAN": -4.79, "LAK": -5.11, "HSE06": -4.76}, "η": {"r²SCAN": 0.05, "LAK": 0.05, "HSE06": 0.07}}, {"nucleus": "⁶⁷Zn of atom 71", "is": "the most changed metal within 4 Å", "neighbours": "O at 1.97, 1.97, 1.98 and 2.01 Å; nearest metal Zn at 2.84 Å", "from_the_defect_Å": 2.41, "in_the_perfect_film": "O at 2.01, 2.01, 2.13, 2.19, 2.22 and 2.44 Å; nearest metal In at 2.92 Å", "moved_from_there_Å": 0.5, "in_the_perfect_film_in_r²SCAN": {"C_Q_MHz": -21.4, "η": 0.71}, "C_Q_MHz": {"r²SCAN": 30.8, "LAK": 31.4, "HSE06": 31.0}, "η": {"r²SCAN": 0.22, "LAK": 0.22, "HSE06": 0.24}}], "other_atoms_within_4_Å": {"columns": "the atom (and its neighbours), its distance from the defect in Å, C_Q in MHz in the perfect film in r²SCAN, the same here in r²SCAN, LAK and HSE06, and η here in r²SCAN", "rows": ["O 101 (In2Zn, was In2Zn2) 1.68 -2.47 2.47 2.29 2.64 0.63", "In 16 (6 O) 2.55 -113 -114 -114 -122 0.90", "In 27 (5 O) 2.55 249 -207 -205 -218 0.89", "In 12 (6 O) 2.72 78 -58 -58 -63 0.92", "O 154 (In2Zn2) 2.76 -2.06 -1.87 -1.73 -2.01 0.25", "O 76 (In3Zn) 2.83 -1.57 -1.80 -1.59 -1.98 0.32", "O 92 (In2Zn2) 2.84 2.15 1.70 1.66 1.68 0.19", "In 8 (6 O) 2.97 -167 194 193 204 0.75", "O 150 (InZn3) 2.98 -1.53 -1.12 -1.03 -1.24 0.27", "Zn 45 (5 O) 3.08 -14.8 -15.3 -15.7 -16.0 0.83", "Zn 49 (4 O) 3.13 13.7 13.9 14.1 14.2 0.88", "O 104 (InZn3) 3.20 1.78 1.86 1.76 -1.94 0.92", "O 77 (In3Zn) 3.22 1.98 -2.05 -1.93 2.24 0.99", "O 102 (In2Zn2) 3.52 3.04 3.32 3.13 3.50 0.53", "O 125 (In3Zn) 3.54 3.05 3.17 2.94 3.37 0.23", "In 19 (5 O) 3.64 255 234 231 244 0.79", "O 91 (InGaZn2) 3.65 -1.64 -1.74 -1.70 -1.83 0.80", "O 153 (InZn3) 3.82 2.65 2.45 2.33 2.53 0.48", "O 124 (In3Zn) 3.87 3.61 3.10 2.91 3.31 0.38", "O 98 (In3Zn) 3.88 -2.24 -2.09 -1.98 -2.22 0.16", "In 20 (5 O) 3.97 246 145 142 152 0.92"]}, "run_times": ["r²SCAN ground state, with core levels and field gradients, in VASP, 2 runs (162 to 163 atoms): 576 to 623 s each on 16 vCPUs (AMD EPYC, Intel Xeon).", "LAK ground state, with core levels and field gradients, in VASP (163 atoms): 884 s on 16 vCPUs (AMD EPYC).", "HSE06 ground state, with core levels and field gradients, in VASP (163 atoms): 3,542 s on 16 vCPUs (AMD EPYC)."]}